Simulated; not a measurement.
{"formula": "CsPO2N2H4", "space_group": "P4_32_12", "property": "second-order optical susceptibility", "method": {"name": "the symmetry of the structure as r²SCAN relaxed it, within 0.03 Å", "program": "dft", "known_error": "It is exact for that structure, but the relaxation can lose a weak distortion, and can't find one that the starting structure's symmetry forbids."}, "notes": ["It is zero at low frequency, since the point group allows only d₁₄ = −d₂₅, which Kleinman's symmetry forbids there. At higher frequencies d₁₄ needn't be zero.", "The remaining notes are on the crystal's structure and ground state.", "The gap in r²SCAN is typically 20 to 30% too narrow, by our tests."], "values": {"powder_d_pm_per_V": 0.0, "largest_d_with_pump_and_harmonic_polarised_alike_pm_per_V": 0.0}, "structure": {"cell": {"a": 5.603, "c": 15.452}, "sites": [["Cs", "4a", 0.1421, 0.1421, 0], ["P", "4a", 0.6015, 0.6015, 0], ["O", "8b", 0.1354, 0.1458, 0.7931], ["N", "8b", 0.1344, 0.691, 0.1717], ["H", "8b", 0.0173, 0.3726, 0.441], ["H", "8b", 0.2139, 0.2177, 0.6136]], "relaxed_in": "r²SCAN", "starting_structure": "a calculated one from the Materials Project"}, "ground_state": {"method": "r²SCAN", "program": "dft", "energy_above_hull_meV_per_atom": 0, "magnetic_order": "none"}}